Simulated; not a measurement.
{"material": "amorphous Si₀.₆Al₀.₄O₁.₈ on monolayer MoSe₂", "family": "amorphous insulators on monolayer channels", "design": {"channel": "MoSe2", "host": "Si", "guest": "Al", "share": 0.4, "nitrogen": 0}, "what": "one periodic stack of amorphous Si₀.₆Al₀.₄O₁.₈ and monolayer MoSe₂, with two interfaces", "formula": "Al20Mo12H8O94Se24Si30", "method": "A stack is periodic, with one perfect trigonal prismatic sheet of 12 formula units between the two faces of a film of the insulator. The film was melted and quenched alone by the learned potential PET-MAD, with every mass set to 25 u, and four hydrogens on each face, which extra anions balance (two H₂O in an oxide). Restraints kept it within 21 Å, the anions apart, and each hydrogen on an anion near its face. That potential, with D3's dispersion, laid the sheet on the film and set the stack's height. Then r²SCAN+rVV10 relaxed its atoms for up to about eight steps at Γ, and r²SCAN at one other k-point lined up the sheet and the film's middle by the potentials at their atoms. The insulator's edges are medians over 6 cells of the glass alone, which PET-MAD quenched and r²SCAN relaxed. They are from PBE0 with 1/ε∞ of exact exchange, in one snapshot of PET-MAD's zero-point and 300 K vibrations. The sheet is cut from the 2H crystal, as r²SCAN+rVV10 relaxes that. Its edges are the free sheet's in HSE06, each moved as spin–orbit coupling moves r²SCAN's. The code is our DFT code, but for the crystal, the spin–orbit shifts and the glass's ε∞, which are VASP's.", "check_against_measurements": {"summary": "This method failed its check, against 20 barriers for holes by photoemission on MoS₂ and WS₂ of one or more layers. A change of insulator was 1.31 eV off (root mean square), where 0.5 was allowed and predicting no change gives 1.28. The values were 1.0 eV off, and the worst, one each of TiO₂ and ZnO, 2.5 eV. Three changes of channel on silica were 0.95 eV off, against 0.57. Six conduction edges by internal photoemission were from 0.4 eV too low to 1.4 eV too high. These figures are from before hydrogen was tethered to the anions in the melt. The channel's gap, which the barrier for electrons subtracts, is unchecked, as are the density, the permittivity and the bonds.", "properties": {}}, "caveats": ["The barriers rest on the dipoles of the film's faces, which the potential and the assumed amount of hydrogen set, and the standard errors leave that out. The potential feels no long-range field, and nothing keeps a film unpolarised. So a stack's barriers are for the film's middle, between faces whose own can differ by 2 eV. An insulator that is grown on a sheet may meet it quite differently, and its screening of the sheet's gap isn't included.", "A stack has a gap if r²SCAN gives it over 0.3 eV at its one k-point. The others are averaged in, and the mean is unsound if they are the majority.", "By our own rule, a cell is partly crystallised if its cations' strongest Bragg peak is over half a perfect crystal's. Glassy ones have 0.15 to 0.4 of it, and some lie between.", "The hybrid's gaps of these glasses can miss those of real films by about 2 eV either way. Silica's is 9.9 eV against a measured 8.9 (Afanas'ev and Stesmans, 2000).", "The quick quench leaves defects in some films, such as molecules of water, or silicon with under four anions."], "this_stack": {"electron_barrier_ev": 2.124, "hole_barrier_ev": 4.783, "r2scan_gap_at_one_k_point_ev": 2.003}, "mean_of_all_stacks": {"electron_barrier_ev": 2.117, "hole_barrier_ev": 4.793, "percent_with_a_gap": 100.0}, "partly_crystallised": false, "strongest_bragg_peak_of_the_cations": 0.177, "closest_pair_across_without_hydrogen": {"atoms": "Se–O", "angstrom": 3.02}, "hydrogens_on_no_anion": 0, "oxygens_with_two_or_more_hydrogens": 0, "silicons_with_under_four_anions": 0, "quench_ps": 14.1, "structure_from_learned_potential": {"lattice_angstrom": [[11.46, 0.0, 0.0], [-5.73, 9.924, 0.0], [0.0, 0.0, 28.097]], "sites_fractional": [["Mo", 0.1703, 0.6732, 0.0564], ["Se", 0.8354, 0.3393, 0.998], ["Se", 0.8383, 0.3418, 0.1151], ["Mo", 0.3364, 0.006, 0.058], ["Se", 0.0033, 0.6739, 0.9977], ["Se", 0.004, 0.6729, 0.1157], ["Mo", 0.1705, 0.1734, 0.0571], ["Se", 0.8371, 0.8394, 0.9983], ["Se", 0.8373, 0.8411, 0.1161], ["Mo", 0.3373, 0.506, 0.0564], ["Se", 0.0042, 0.1725, 0.9975], ["Se", 0.0028, 0.1735, 0.1153], ["Mo", 0.5026, 0.8388, 0.0566], ["Se", 0.1707, 0.5064, 0.9973], ["Se", 0.17, 0.5056, 0.1143], ["Mo", 0.5034, 0.3409, 0.0581], ["Se", 0.1711, 0.0067, 0.9986], ["Se", 0.1692, 0.0068, 0.1164], ["Mo", 0.6699, 0.674, 0.0574], ["Se", 0.3378, 0.3389, 0.9981], ["Se", 0.3357, 0.3404, 0.1164], ["Mo", 0.8367, 0.0063, 0.0567], ["Se", 0.504, 0.6727, 0.9977], ["Se", 0.502, 0.6728, 0.1158], ["Mo", 0.6704, 0.173, 0.0576], ["Se", 0.3369, 0.8412, 0.9979], ["Se", 0.3362, 0.8379, 0.1161], ["Mo", 0.8367, 0.5075, 0.0567], ["Se", 0.5036, 0.1739, 0.0001], ["Se", 0.504, 0.1733, 0.1169], ["Mo", 0.0038, 0.8401, 0.0572], ["Se", 0.6686, 0.5075, 0.999], ["Se", 0.6714, 0.5084, 0.1162], ["Mo", 0.0034, 0.3394, 0.0561], ["Se", 0.6697, 0.0068, 0.9981], ["Se", 0.6689, 0.0043, 0.1153], ["O", 0.5858, 0.2869, 0.3954], ["O", 0.6242, 0.7159, 0.5938], ["Si", 0.7553, 0.0709, 0.411], ["O", 0.0368, 0.9995, 0.376], ["O", 0.0075, 0.2881, 0.7652], ["O", 0.3331, 0.6226, 0.5257], ["Al", 0.3395, 0.5831, 0.7902], ["O", 0.782, 0.1726, 0.2058], ["O", 0.1313, 0.0915, 0.7607], ["O", 0.972, 0.796, 0.53], ["O", 0.6016, 0.9218, 0.3001], ["Al", 0.0028, 0.4404, 0.5103], ["O", 0.049, 0.4734, 0.837], ["Si", 0.5656, 0.3124, 0.2747], ["O", 0.0828, 0.8116, 0.62], ["Si", 0.7466, 0.865, 0.6048], ["Al", 0.3921, 0.3977, 0.8179], ["O", 0.6061, 0.1306, 0.5922], ["Si", 0.5237, 0.1278, 0.3899], ["O", 0.1121, 0.4678, 0.5726], ["O", 0.9418, 0.5459, 0.5101], ["O", 0.0137, 0.6306, 0.2668], ["O", 0.1706, 0.5302, 0.3073], ["O", 0.7278, 0.9145, 0.6561], ["O", 0.6522, 0.9984, 0.4557], ["Si", 0.8881, 0.2232, 0.2499], ["O", 0.2863, 0.3833, 0.2544], ["O", 0.4594, 0.1352, 0.891], ["O", 0.7334, 0.0781, 0.7579], ["O", 0.4665, 0.5756, 0.4477], ["O", 0.9741, 0.7189, 0.4352], ["Si", 0.2244, 0.6298, 0.3566], ["O", 0.6139, 0.203, 0.2709], ["O", 0.1645, 0.5393, 0.2206], ["O", 0.5127, 0.8908, 0.722], ["O", 0.8816, 0.9717, 0.7818], ["Si", 0.0632, 0.5232, 0.2631], ["Si", 0.5823, 0.53, 0.4588], ["O", 0.9563, 0.209, 0.8458], ["O", 0.0177, 0.1397, 0.5013], ["O", 0.4382, 0.6814, 0.2633], ["Si", 0.0106, 0.3426, 0.6086], ["O", 0.3484, 0.768, 0.3341], ["Si", 0.9817, 0.9969, 0.7385], ["Si", 0.0188, 0.8775, 0.5766], ["O", 0.8915, 0.914, 0.298], ["O", 0.1729, 0.2099, 0.3248], ["Al", 0.341, 0.9922, 0.7202], ["Si", 0.4816, 0.7669, 0.3121], ["O", 0.4748, 0.9793, 0.5202], ["O", 0.1644, 0.2479, 0.4193], ["O", 0.2929, 0.8587, 0.7643], ["O", 0.7686, 0.9656, 0.3782], ["O", 0.8288, 0.5067, 0.3804], ["O", 0.5219, 0.4609, 0.5677], ["O", 0.2845, 0.2965, 0.5382], ["O", 0.1179, 0.0336, 0.5761], ["O", 0.8225, 0.6013, 0.6688], ["Si", 0.5164, 0.5599, 0.6074], ["Si", 0.6693, 0.4368, 0.3726], ["O", 0.6105, 0.2899, 0.8185], ["Si", 0.4697, 0.0743, 0.5611], ["O", 0.4561, 0.0613, 0.3373], ["O", 0.8954, 0.1993, 0.4227], ["O", 0.2291, 0.4018, 0.8173], ["Al", 0.7724, 0.0522, 0.6915], ["Si", 0.4369, 0.3305, 0.5336], ["O", 0.0574, 0.3731, 0.6624], ["Si", 0.066, 0.3483, 0.8203], ["O", 0.3961, 0.2347, 0.2879], ["O", 0.7239, 0.6178, 0.4834], ["O", 0.6395, 0.4232, 0.3159], ["O", 0.5851, 0.3873, 0.2241], ["O", 0.0976, 0.6398, 0.3742], ["O", 0.8847, 0.8409, 0.6127], ["O", 0.8081, 0.1305, 0.2967], ["O", 0.0124, 0.2096, 0.5872], ["Al", 0.8969, 0.6597, 0.49], ["Si", 0.2424, 0.8346, 0.6203], ["O", 0.6733, 0.3711, 0.9066], ["O", 0.9506, 0.1021, 0.703], ["Al", 0.7843, 0.9676, 0.3179], ["Al", 0.882, 0.1281, 0.5365], ["O", 0.3882, 0.277, 0.7723], ["Al", 0.2899, 0.5361, 0.2545], ["O", 0.1534, 0.9521, 0.3022], ["Si", 0.167, 0.1502, 0.3803], ["Al", 0.9294, 0.7669, 0.6621], ["Si", 0.2663, 0.2007, 0.7324], ["O", 0.6056, 0.5203, 0.3996], ["O", 0.6633, 0.1195, 0.3752], ["O", 0.451, 0.1992, 0.5457], ["O", 0.2337, 0.3043, 0.707], ["O", 0.9745, 0.8748, 0.7093], ["O", 0.8894, 0.2693, 0.5134], ["O", 0.3935, 0.7823, 0.4533], ["Si", 0.2761, 0.5904, 0.5774], ["Si", 0.3467, 0.8471, 0.8199], ["O", 0.2894, 0.5698, 0.3941], ["Si", 0.4891, 0.9361, 0.4662], ["Si", 0.5701, 0.0083, 0.7619], ["O", 0.931, 0.3764, 0.2648], ["Si", 0.5474, 0.2906, 0.8697], ["O", 0.1306, 0.445, 0.471], ["O", 0.256, 0.7083, 0.6041], ["O", 0.3005, 0.1339, 0.3796], ["O", 0.4993, 0.3797, 0.4809], ["Al", 0.4522, 0.5632, 0.3823], ["O", 0.2784, 0.893, 0.8594], ["Al", 0.0471, 0.2639, 0.4542], ["O", 0.4437, 0.3465, 0.867], ["Si", 0.0072, 0.905, 0.3287], ["O", 0.4737, 0.5596, 0.7979], ["O", 0.7345, 0.1707, 0.6722], ["Si", 0.3132, 0.3238, 0.3024], ["O", 0.638, 0.4064, 0.7239], ["O", 0.368, 0.5511, 0.6112], ["O", 0.4515, 0.0336, 0.434], ["O", 0.8638, 0.3272, 0.6025], ["Al", 0.3167, 0.6023, 0.463], ["O", 0.3377, 0.9726, 0.5939], ["O", 0.5118, 0.9527, 0.8146], ["Al", 0.126, 0.1733, 0.5502], ["O", 0.9525, 0.749, 0.3433], ["Si", 0.6728, 0.4709, 0.6719], ["Al", 0.5496, 0.28, 0.7624], ["O", 0.3137, 0.6952, 0.8261], ["O", 0.6645, 0.3519, 0.6375], ["O", 0.5441, 0.711, 0.3502], ["Al", 0.0755, 0.2867, 0.708], ["O", 0.2866, 0.8537, 0.6774], ["O", 0.2879, 0.6055, 0.7344], ["O", 0.5088, 0.1074, 0.7443], ["Si", 0.9648, 0.6571, 0.3847], ["O", 0.3064, 0.1109, 0.6996], ["Al", 0.6279, 0.0894, 0.31], ["O", 0.3985, 0.4365, 0.3399], ["O", 0.0078, 0.1994, 0.2328], ["Al", 0.3402, 0.7652, 0.719], ["O", 0.7814, 0.971, 0.5628], ["Al", 0.8807, 0.1201, 0.7936], ["Al", 0.3089, 0.0723, 0.3238], ["O", 0.5637, 0.5172, 0.6558], ["Si", 0.7157, 0.2465, 0.627], ["H", 0.7069, 0.1867, 0.2114], ["H", 0.0677, 0.723, 0.2769], ["H", 0.6307, 0.4841, 0.2254], ["H", 0.1008, 0.2528, 0.2429], ["H", 0.3326, 0.9858, 0.8714], ["H", 0.1302, 0.5613, 0.8394], ["H", 0.5153, 0.106, 0.9066], ["H", 0.7601, 0.4174, 0.8915]]}, "structure_after_r2scan": {"lattice_angstrom": [[11.46, 0.0, 0.0], [-5.73, 9.924, 0.0], [0.0, 0.0, 28.097]], "sites_fractional": [["Mo", 0.2645, 0.6964, 0.0597], ["Se", 0.9312, 0.3638, 0.0005], ["Se", 0.932, 0.3626, 0.1189], ["Mo", 0.43, 0.0288, 0.0596], ["Se", 0.0972, 0.6958, 0.0007], ["Se", 0.0983, 0.6965, 0.1192], ["Mo", 0.2645, 0.1966, 0.059], ["Se", 0.9312, 0.8626, 0.0004], ["Se", 0.9313, 0.864, 0.119], ["Mo", 0.4317, 0.5297, 0.0587], ["Se", 0.0979, 0.197, 0.9999], ["Se", 0.0985, 0.1967, 0.1184], ["Mo", 0.5976, 0.863, 0.0592], ["Se", 0.2643, 0.5301, 0.0001], ["Se", 0.2663, 0.5295, 0.1182], ["Mo", 0.5974, 0.3637, 0.0593], ["Se", 0.2629, 0.0282, 0.0005], ["Se", 0.264, 0.0303, 0.1187], ["Mo", 0.7648, 0.6974, 0.0599], ["Se", 0.4314, 0.3629, 0.9996], ["Se", 0.43, 0.3631, 0.118], ["Mo", 0.9317, 0.0298, 0.0592], ["Se", 0.599, 0.6971, 0.0001], ["Se", 0.5967, 0.6961, 0.1186], ["Mo", 0.7654, 0.1962, 0.0597], ["Se", 0.4304, 0.8627, 0.0003], ["Se", 0.4313, 0.8631, 0.1188], ["Mo", 0.9316, 0.5298, 0.0602], ["Se", 0.5982, 0.1959, 0.0011], ["Se", 0.5972, 0.1967, 0.1181], ["Mo", 0.0972, 0.8625, 0.0599], ["Se", 0.766, 0.5316, 0.0013], ["Se", 0.7637, 0.5297, 0.1191], ["Mo", 0.0981, 0.3633, 0.0594], ["Se", 0.7648, 0.0298, 0.0001], ["Se", 0.7651, 0.0286, 0.1181], ["O", 0.5641, 0.2803, 0.3948], ["O", 0.6, 0.7074, 0.5934], ["Si", 0.7338, 0.0646, 0.4104], ["O", 0.017, 0.9914, 0.3762], ["O", 0.9871, 0.2806, 0.7628], ["O", 0.3091, 0.614, 0.5248], ["Al", 0.3216, 0.5801, 0.7903], ["O", 0.7526, 0.1708, 0.2067], ["O", 0.1099, 0.0861, 0.7583], ["O", 0.949, 0.7876, 0.53], ["O", 0.5804, 0.9158, 0.3002], ["Al", 0.9753, 0.43, 0.5087], ["O", 0.0249, 0.4722, 0.8303], ["Si", 0.544, 0.3093, 0.2747], ["O", 0.0599, 0.8047, 0.6196], ["Si", 0.723, 0.8566, 0.6042], ["Al", 0.3634, 0.3871, 0.8169], ["O", 0.5825, 0.1247, 0.5917], ["Si", 0.5017, 0.1211, 0.3891], ["O", 0.0875, 0.4603, 0.5715], ["O", 0.918, 0.5383, 0.5086], ["O", 0.9981, 0.6291, 0.2666], ["O", 0.1499, 0.5251, 0.3065], ["O", 0.7043, 0.9068, 0.6553], ["O", 0.6301, 0.9907, 0.4551], ["Si", 0.863, 0.2205, 0.249], ["O", 0.2634, 0.3759, 0.2536], ["O", 0.4476, 0.1342, 0.8965], ["O", 0.7142, 0.0747, 0.7561], ["O", 0.4431, 0.5686, 0.4472], ["O", 0.9538, 0.7151, 0.4349], ["Si", 0.2016, 0.6232, 0.3557], ["O", 0.5942, 0.2013, 0.2728], ["O", 0.1411, 0.5298, 0.2194], ["O", 0.4928, 0.8901, 0.72], ["O", 0.8603, 0.967, 0.7803], ["Si", 0.0428, 0.518, 0.2622], ["Si", 0.5589, 0.5231, 0.4583], ["O", 0.9338, 0.2081, 0.844], ["O", 0.9942, 0.1353, 0.5013], ["O", 0.4154, 0.6756, 0.263], ["Si", 0.9852, 0.3372, 0.6079], ["O", 0.3268, 0.7624, 0.3342], ["Si", 0.9595, 0.9909, 0.7368], ["Si", 0.9949, 0.8702, 0.5763], ["O", 0.8725, 0.9109, 0.2977], ["O", 0.1511, 0.202, 0.3245], ["Al", 0.3223, 0.9878, 0.7191], ["Si", 0.4596, 0.7606, 0.3117], ["O", 0.4542, 0.9739, 0.5195], ["O", 0.1451, 0.2395, 0.419], ["O", 0.276, 0.8566, 0.7638], ["O", 0.7492, 0.9615, 0.3772], ["O", 0.8069, 0.5005, 0.3812], ["O", 0.4976, 0.4525, 0.5679], ["O", 0.2601, 0.2897, 0.5383], ["O", 0.0912, 0.0267, 0.5761], ["O", 0.7977, 0.5932, 0.668], ["Si", 0.4918, 0.5516, 0.6073], ["Si", 0.6476, 0.4306, 0.3723], ["O", 0.5799, 0.2801, 0.8202], ["Si", 0.4466, 0.0675, 0.5604], ["O", 0.4346, 0.0533, 0.3367], ["O", 0.8736, 0.1926, 0.4234], ["O", 0.2055, 0.3984, 0.8159], ["Al", 0.7504, 0.0456, 0.6903], ["Si", 0.4125, 0.3231, 0.5333], ["O", 0.0354, 0.3694, 0.6613], ["Si", 0.0431, 0.3455, 0.8176], ["O", 0.3749, 0.2295, 0.2878], ["O", 0.7008, 0.6101, 0.483], ["O", 0.6183, 0.4207, 0.3158], ["O", 0.5545, 0.3798, 0.2242], ["O", 0.0756, 0.6343, 0.3739], ["O", 0.8604, 0.832, 0.6122], ["O", 0.787, 0.1261, 0.2962], ["O", 0.9859, 0.2027, 0.5872], ["Al", 0.8741, 0.6534, 0.4891], ["Si", 0.2194, 0.8271, 0.6198], ["O", 0.6383, 0.3867, 0.9069], ["O", 0.9287, 0.095, 0.7007], ["Al", 0.7641, 0.9637, 0.3167], ["Al", 0.8564, 0.1207, 0.536], ["O", 0.3642, 0.2712, 0.7697], ["Al", 0.2698, 0.5299, 0.2518], ["O", 0.1321, 0.9444, 0.3019], ["Si", 0.1468, 0.1422, 0.3796], ["Al", 0.9055, 0.7586, 0.6615], ["Si", 0.2447, 0.1939, 0.7295], ["O", 0.5822, 0.5127, 0.3994], ["O", 0.6422, 0.1138, 0.375], ["O", 0.4262, 0.1913, 0.545], ["O", 0.2111, 0.2955, 0.703], ["O", 0.9511, 0.8672, 0.7082], ["O", 0.8588, 0.2612, 0.5154], ["O", 0.3707, 0.7757, 0.4532], ["Si", 0.2514, 0.5818, 0.5765], ["Si", 0.3319, 0.8472, 0.8197], ["O", 0.2657, 0.5628, 0.3938], ["Si", 0.4673, 0.9299, 0.4655], ["Si", 0.5513, 0.0065, 0.7604], ["O", 0.9079, 0.3735, 0.2653], ["Si", 0.5179, 0.2847, 0.8716], ["O", 0.1047, 0.4344, 0.4704], ["O", 0.232, 0.7005, 0.6032], ["O", 0.2803, 0.1262, 0.3787], ["O", 0.4745, 0.373, 0.4806], ["Al", 0.4291, 0.556, 0.3816], ["O", 0.2684, 0.8991, 0.8587], ["Al", 0.0281, 0.2562, 0.4529], ["O", 0.4016, 0.3234, 0.8653], ["Si", 0.9859, 0.8981, 0.3283], ["O", 0.4515, 0.55, 0.7981], ["O", 0.7121, 0.1635, 0.6709], ["Si", 0.2904, 0.3174, 0.3017], ["O", 0.6168, 0.4021, 0.7248], ["O", 0.3433, 0.5429, 0.6106], ["O", 0.4295, 0.027, 0.4332], ["O", 0.8401, 0.3266, 0.6031], ["Al", 0.2939, 0.5958, 0.4621], ["O", 0.3145, 0.9643, 0.5929], ["O", 0.4967, 0.9501, 0.813], ["Al", 0.1012, 0.1676, 0.5505], ["O", 0.928, 0.7418, 0.3432], ["Si", 0.6478, 0.4636, 0.6722], ["Al", 0.5267, 0.2761, 0.7635], ["O", 0.2986, 0.695, 0.8256], ["O", 0.6365, 0.3428, 0.6381], ["O", 0.5213, 0.7042, 0.3501], ["Al", 0.054, 0.2798, 0.7056], ["O", 0.2641, 0.8467, 0.6769], ["O", 0.2717, 0.6025, 0.7342], ["O", 0.489, 0.1052, 0.7437], ["Si", 0.943, 0.6517, 0.3844], ["O", 0.285, 0.1031, 0.6973], ["Al", 0.6077, 0.0843, 0.3096], ["O", 0.3738, 0.4285, 0.3399], ["O", 0.9808, 0.1959, 0.2302], ["Al", 0.3211, 0.7613, 0.7189], ["O", 0.7591, 0.9623, 0.5619], ["Al", 0.859, 0.1144, 0.7929], ["Al", 0.2885, 0.0653, 0.3227], ["O", 0.5383, 0.5096, 0.6561], ["Si", 0.6914, 0.241, 0.6267], ["H", 0.6813, 0.1912, 0.2114], ["H", 0.0576, 0.7242, 0.2716], ["H", 0.6365, 0.4585, 0.2144], ["H", 0.075, 0.2504, 0.2384], ["H", 0.3275, 0.9856, 0.8749], ["H", 0.1041, 0.5591, 0.8363], ["H", 0.4962, 0.1258, 0.9232], ["H", 0.7256, 0.4435, 0.8933]]}, "definitions": "The barrier for holes is the channel's valence edge less the insulator's, and that for electrons is the insulator's conduction edge less the channel's. By our own rule, the glass's valence edge passes over one filled level for every 20 anions, which in oxides usually puts it 0.2 to 0.7 eV under the highest, and with nitrogen can put it further. Its conduction edge passes over up to as many empty levels that are spread over fewer than ten atoms.", "run_times": ["r²SCAN and HSE06 on the channel in our DFT code, 2 runs (3 to 12 atoms): 10 to 58 s each on 16 vCPUs (AMD EPYC).", "melt, quench and vibrations of the glass with PET-MAD, 6 runs (112 atoms): 2,626 to 3,510 s each on 4 vCPUs (AMD EPYC).", "r²SCAN relaxation of the glass in our DFT code, 6 runs (112 atoms): 91 to 248 s each on 16 vCPUs (AMD EPYC, Intel Xeon).", "levels of the glass in our DFT code, once with HSE06 and twice with dielectric-dependent PBE0, 6 runs (112 atoms): 170 to 353 s each on 16 vCPUs (AMD EPYC, Intel Xeon).", "melt and quench of the film with PET-MAD, 16 runs (152 atoms): 1,633 to 2,027 s each on 4 vCPUs (AMD EPYC).", "relaxation of the sheet on the film with PET-MAD and D3, 16 runs (188 atoms): 135 to 854 s each on 4 vCPUs (AMD EPYC, Intel Xeon).", "r²SCAN+rVV10 relaxation of the stack in our DFT code, 16 runs (188 atoms): 65 to 359 s each on 16 vCPUs (AMD EPYC, Intel Xeon)."]}